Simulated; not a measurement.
{"formula": "C24H28Cl4N4O4Pt", "space_group": "P-1", "property": "electric field gradients and quadrupole couplings", "method": {"name": "r²SCAN+rVV10", "program": "dft", "known_error": "In our tests on 74 crystals, 83 quadrupole couplings of various elements lay typically 10% from the measured ones, and within 25% four times in five, though small ones can be far off."}, "notes": ["The gradients are for atoms at rest. Vzz is the tensor's principal value of largest size. A coupling is the size of eQVzz/h, for the isotope's tabulated quadrupole moment Q (Stone, IAEA, INDC(NDS)-0833, 2021). A site's number counts its element's sites in the structure's order.", "Spin–orbit coupling is left out, which can move the gradients at and beside Pt. In our tests it moved some heavy elements' by next to nothing, and Bi's in Bi₂Se₃ by over half.", "Our tests had no ²H, and no ¹⁴N in a molecule. Where water or a CH₃, NH₃ or NH₄ group turns, a measured coupling is an average, and can be far smaller.", "The remaining notes are on the crystal's structure and ground state.", "In a crystal of molecules, the gap in r²SCAN+rVV10 was typically 35 to 45% narrower than by G₀W₀ in our tests."], "caution": "Some of these results are doubtful; see the notes after them.", "values": {"sites": {"N1": {"Vzz_1e21_V_per_m2": 2.36, "asymmetry": 0.87, "isotope": "14N", "quadrupole_coupling_size_MHz": 1.17, "highest_NQR_line_MHz": 1.13}, "N2": {"Vzz_1e21_V_per_m2": -11.6, "asymmetry": 0.94, "isotope": "14N", "quadrupole_coupling_size_MHz": 5.71, "highest_NQR_line_MHz": 5.63}, "H1": {"Vzz_1e21_V_per_m2": 2.8, "asymmetry": 0.03, "isotope": "2H", "quadrupole_coupling_size_MHz": 0.193, "highest_NQR_line_MHz": 0.147}, "H2": {"Vzz_1e21_V_per_m2": 2.82, "asymmetry": 0.04, "isotope": "2H", "quadrupole_coupling_size_MHz": 0.195, "highest_NQR_line_MHz": 0.148}, "H3": {"Vzz_1e21_V_per_m2": 2.87, "asymmetry": 0.05, "isotope": "2H", "quadrupole_coupling_size_MHz": 0.198, "highest_NQR_line_MHz": 0.151}, "H4": {"Vzz_1e21_V_per_m2": 2.89, "asymmetry": 0.07, "isotope": "2H", "quadrupole_coupling_size_MHz": 0.2, "highest_NQR_line_MHz": 0.153}, "H5": {"Vzz_1e21_V_per_m2": 2.83, "asymmetry": 0.03, "isotope": "2H", "quadrupole_coupling_size_MHz": 0.196, "highest_NQR_line_MHz": 0.148}, "H6": {"Vzz_1e21_V_per_m2": 3.31, "asymmetry": 0.1, "isotope": "2H", "quadrupole_coupling_size_MHz": 0.229, "highest_NQR_line_MHz": 0.178}, "H7": {"Vzz_1e21_V_per_m2": 2.75, "asymmetry": 0.03, "isotope": "2H", "quadrupole_coupling_size_MHz": 0.19, "highest_NQR_line_MHz": 0.144}, "H8": {"Vzz_1e21_V_per_m2": 2.74, "asymmetry": 0.05, "isotope": "2H", "quadrupole_coupling_size_MHz": 0.189, "highest_NQR_line_MHz": 0.144}, "H9": {"Vzz_1e21_V_per_m2": 2.87, "asymmetry": 0.05, "isotope": "2H", "quadrupole_coupling_size_MHz": 0.198, "highest_NQR_line_MHz": 0.151}, "H10": {"Vzz_1e21_V_per_m2": 2.72, "asymmetry": 0.04, "isotope": "2H", "quadrupole_coupling_size_MHz": 0.188, "highest_NQR_line_MHz": 0.143}, "H11": {"Vzz_1e21_V_per_m2": 2.66, "asymmetry": 0.04, "isotope": "2H", "quadrupole_coupling_size_MHz": 0.184, "highest_NQR_line_MHz": 0.14}, "H12": {"Vzz_1e21_V_per_m2": 2.83, "asymmetry": 0.03, "isotope": "2H", "quadrupole_coupling_size_MHz": 0.196, "highest_NQR_line_MHz": 0.148}, "H13": {"Vzz_1e21_V_per_m2": 2.83, "asymmetry": 0.06, "isotope": "2H", "quadrupole_coupling_size_MHz": 0.195, "highest_NQR_line_MHz": 0.149}, "H14": {"Vzz_1e21_V_per_m2": 2.72, "asymmetry": 0.04, "isotope": "2H", "quadrupole_coupling_size_MHz": 0.188, "highest_NQR_line_MHz": 0.143}, "Pt": {"Vzz_1e21_V_per_m2": null}, "C1": {"Vzz_1e21_V_per_m2": 3.19, "asymmetry": 0.04}, "C2": {"Vzz_1e21_V_per_m2": 3.79, "asymmetry": 0.02}, "C3": {"Vzz_1e21_V_per_m2": 1.38, "asymmetry": 0.25}, "C4": {"Vzz_1e21_V_per_m2": 3.34, "asymmetry": 0.18}, "C5": {"Vzz_1e21_V_per_m2": -4.15, "asymmetry": 0.46}, "C6": {"Vzz_1e21_V_per_m2": 1.62, "asymmetry": 0.9}, "C7": {"Vzz_1e21_V_per_m2": 3.04, "asymmetry": 0.09}, "C8": {"Vzz_1e21_V_per_m2": 2.09, "asymmetry": 0.63}, "C9": {"Vzz_1e21_V_per_m2": 3.43, "asymmetry": 0.16}, "C10": {"Vzz_1e21_V_per_m2": 1.4, "asymmetry": 0.43}, "C11": {"Vzz_1e21_V_per_m2": 3.74, "asymmetry": 0.19}, "C12": {"Vzz_1e21_V_per_m2": 4.44, "asymmetry": 0.25}, "O1": {"Vzz_1e21_V_per_m2": 17.7, "asymmetry": 0.56, "isotope": "17O", "quadrupole_coupling_size_MHz": 10.9, "highest_NQR_line_MHz": 3.11}, "O2": {"Vzz_1e21_V_per_m2": -17.9, "asymmetry": 0.3, "isotope": "17O", "quadrupole_coupling_size_MHz": 11.1, "highest_NQR_line_MHz": 3.27}, "Cl1": {"Vzz_1e21_V_per_m2": 28.7, "asymmetry": 0.05, "Vzz_axis": "towards a neighbouring Pt", "isotope": "35Cl", "quadrupole_coupling_size_MHz": 56.8, "highest_NQR_line_MHz": 28.4}, "Cl2": {"Vzz_1e21_V_per_m2": 28.7, "asymmetry": 0.05, "Vzz_axis": "towards a neighbouring Pt", "isotope": "35Cl", "quadrupole_coupling_size_MHz": 56.6, "highest_NQR_line_MHz": 28.3}}}, "structure": {"cell": {"a": 7.868, "b": 8.378, "c": 11.394, "alpha": 88.72, "beta": 74.93, "gamma": 73.44}, "sites": [["N", "2i", 0.1535, 0.1471, 0.9168], ["N", "2i", 0.3482, 0.2829, 0.7506], ["H", "2i", -0.0089, 0.4633, 0.1293], ["H", "2i", 0.0208, 0.1014, 0.3672], ["H", "2i", 0.0997, 0.7005, 0.4543], ["H", "2i", 0.1142, 0.3966, 0.6328], ["H", "2i", 0.1427, 0.4607, 0.2201], ["H", "2i", 0.1699, 0.1457, 0.825], ["H", "2i", 0.1871, 0.5364, 0.0723], ["H", "2i", 0.194, 0.1756, 0.1365], ["H", "2i", 0.3559, -0.0005, 0.2721], ["H", "2i", 0.3467, 0.6221, 0.2326], ["H", "2i", 0.3916, 0.2443, 0.078], ["H", "2i", 0.3608, 0.4975, 0.3605], ["H", "2i", 0.4287, 0.9015, 0.6426], ["H", "2i", 0.4666, 0.5586, 0.7805], ["Pt", "1a", 0, 0, 0], ["C", "2i", 0.0473, 0.2538, 0.5066], ["C", "2i", 0.1152, 0.1423, 0.4052], ["C", "2i", 0.135, 0.4437, 0.1272], ["C", "2i", 0.1672, 0.3071, 0.5556], ["C", "2i", 0.2423, 0.234, 0.9531], ["C", "2i", 0.2473, 0.2652, 0.0793], ["C", "2i", 0.304, 0.0856, 0.3515], ["C", "2i", 0.3568, 0.2501, 0.5021], ["C", "2i", 0.4244, 0.14, 0.3987], ["C", "2i", 0.4395, 0.5449, 0.282], ["C", "2i", 0.4553, 0.3545, 0.6794], ["C", "2i", 0.4904, 0.3085, 0.5458], ["O", "2i", 0.3437, 0.3148, 0.8738], ["O", "2i", 0.3638, 0.6842, 0.5218], ["Cl", "2i", 0.1578, 0.8172, 0.83], ["Cl", "2i", 0.222, 0.862, 0.0981]], "relaxed_in": "r²SCAN+rVV10", "starting_structure": "a measured one from the Crystallography Open Database"}, "ground_state": {"method": "r²SCAN+rVV10", "program": "dft", "energy_above_hull_meV_per_atom": 295, "magnetic_order": "none"}, "notes_on_the_results": {"notes": ["In 10²¹ V/m², Vzz comes out as −16.8 (asymmetry 0.19) at Pt. That isn't given as a value, since it's what is left of large parts that cancel, on which our codes have disagreed.", "By Löwdin's projections, Cl1's p orbital along the axis of Vzz holds 1.50 electrons, and the two across it 1.97 each on average; Cl2's p orbital along the axis of Vzz holds 1.51 electrons, and the two across it 1.97 each on average. These counts move charge from anions to cations, so they compare only between sites with like neighbours, and to about 0.03 electron. In our tests such counts followed large changes of a gradient, but not always those of about 10%.", "Where the asymmetry is near 1, Vzz's sign and axis say little."]}, "run_times": {"this_property": ["r²SCAN+rVV10 single point with electric field gradients (65 atoms, 60 k-points): 46 s on 16 vCPUs (Intel Xeon).", "r²SCAN+rVV10 single point (65 atoms, 60 k-points): 62 s on 16 vCPUs (Intel Xeon).", "Together these used 29 vCPU-minutes."]}}